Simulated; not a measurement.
{"formula": "TlCoMnS3", "space_group": "P2_1/m", "property": "refractive index and optical absorption", "method": {"name": "r²SCAN by independent particles, moved to HSE06's gap, without excitons, local fields, phonons or spin–orbit coupling", "program": "dft", "known_error": "In our test on PbTe, whose gap spin–orbit coupling nearly closes, this method falsely made it a solar cell of 28% efficiency."}, "notes": ["Spin–orbit coupling, which is left out, may change the gap and this spectrum.", "HSE06 can open a false gap in a magnetic chalcogenide, pnictide or intermetallic compound of V, Cr, Fe, Co or Ni that is really a metal, or make a real gap far too wide: in one of our tests three times the measured one.", "The onsets share the error of HSE06's gap. In our tests on 44 magnetic insulators of 3d metals, HSE06 missed the measured gap, mostly an edge of absorption, by 0.7 eV on average, and was usually too wide.", "Coordinates of k are in the reciprocal axes of the conventional cell.", "The remaining notes are on the crystal's structure and ground state.", "The ground state's two gaps alone don't show whether spin–orbit coupling has inverted the bands.", "r²SCAN's large moments can open a gap in a chalcogenide or pnictide of Fe, Co or Ni that is really a metal, as FeSe is, though a real gap may also be over twice as wide.", "r²SCAN can choose the wrong magnetic order, or give one to a crystal that really has none."], "caution": "Some of these results are doubtful; see the notes after them.", "values": {"refractive_index_at_long_wavelengths": 3.07, "electronic_permittivity": 9.43, "refractive_index_at_589_nm": 3.0, "refractive_index_at_589_nm_by_polarisation": {"at 18° from c": 2.15, "at 33° from a": 2.78, "along b": 3.83}, "birefringence_at_long_wavelengths": 0.476, "birefringence_at_589_nm": 1.675, "abbe_number": null, "onset_of_direct_absorption_at_1_per_μm_eV": 1.36, "onset_above_band_gap_eV": 0.59, "onset_of_direct_absorption_at_10_per_μm_eV": 1.53, "direct_absorption_at_589_nm_per_μm": 7.8, "efficiency_of_an_ideal_solar_cell_0.5_μm_thick_by_direct_absorption_percent": 14.8}, "structure": {"cell": {"a": 7.28, "b": 3.504, "c": 10.87, "beta": 105.1}, "sites": [["Tl", "2e", -0.01, 0.25, 0.2026], ["Co", "2e", 0.4929, 0.25, 0.9006], ["Mn", "2e", 0.5203, 0.25, 0.3771], ["S", "2e", 0.3172, 0.25, 0.6974], ["S", "2e", 0.3071, 0.25, 0.0378], ["S", "2e", 0.6931, 0.25, 0.6053]], "relaxed_in": "r²SCAN", "starting_structure": "a calculated one from the Alexandria database"}, "ground_state": {"method": "r²SCAN", "program": "dft", "energy_above_hull_meV_per_atom": 56, "magnetic_order": "antiferromagnetic"}, "notes_on_the_results": {"notes": ["Spin–orbit coupling takes much of r²SCAN's gap, so this spectrum, which lacks it, may be far from the real one.", "Every transition is moved up by 0.93 eV, which makes the least direct gap 1.32 eV, as in HSE06. The band gap in HSE06 is 0.77 eV, and without phonons nothing is absorbed between the two.", "The transition across r²SCAN's least direct gap, at the zone-boundary point k = (0.5, 0.5, −0.5), is weak: its Kane energy 2|p|²/m is 0.03 eV, as a mean over polarisations. The first transition at that point whose mean Kane energy is 1 eV or more lies 3.02 eV higher.", "Some polarisation reaches 1 per μm at 1.32 eV, and at 1.48 eV all of them do, a spread of 0.16 eV. The first polarisation lies along b and the last at 36° from c, 90° apart.", "Up to 8 eV, the mean ε₂, smoothed by 0.1 eV, has peaks of 10 at 1.7 eV, 6.0 at 2.5 eV, 8.0 at 3.8 eV and 7.2 at 5.1 eV.", "Light of 589 nm lies above the direct gap, so the index there is the real part of a complex one, which we haven't tested and which can change fast with the wavelength. The mean index rises by 0.2232 from 656 to 486 nm, for an Abbe number of 9.1, which doesn't count, since the crystal absorbs at or near those wavelengths.", "Sunlight (AM1.5G) offers 56.3 mA/cm² above the band gap of 0.77 eV, of which a film 500 nm thick on a mirror, with no reflection at its front, absorbs 33.6 by direct transitions. With only the radiative loss of a perfect absorber with that gap, a film's efficiency would be 14.8%. With so indirect a gap a real film also absorbs with a phonon's help, as silicon does, and could be far more efficient. That is as uncertain as the absorption near the edge.", "The shift exceeds the gap that it corrects, so the strength of the absorption near the edge is uncertain. Where that absorption is strong, the index is uncertain too, even at long wavelengths. In a magnet one shift for all transitions is crude, and those within an ion's own shell, which colour many such crystals, are missing. With Tl, spin–orbit coupling could lower the edge by anything from almost nothing to about 1.2 eV, and no value from this spectrum is corrected for that. If p, d or f levels of Tl form a band edge, spin–orbit coupling mixes them, which can brighten a weak or forbidden transition, though not one that parity forbids, and can shrink the spread between polarisations.", "The remaining notes are on the crystal's structure and ground state.", "The crystal's relaxation moved far from the starting structure."]}, "run_times": {"this_property": ["HSE06 single point with band energies, 3 runs (12 atoms, 30 k-points, spin-polarised): from 51 s (bands at 1 k-point) to 1.8 min (bands at 10 k-points) on 16 vCPUs (Intel Xeon), summing to 3.7 min.", "PBEsol+U single point, 2 runs (12 atoms, 12 k-points, spin-polarised): 13 s each on 4 vCPUs (Intel Xeon).", "PBEsol+U search for the lowest filling of the orbitals (12 atoms, 12 k-points, spin-polarised, light settings): 46 s on 4 vCPUs (Intel Xeon).", "r²SCAN single point with independent-particle optics (12 atoms, 400 k-points, 134 bands, k·p interpolation between the k-points, spin-polarised): 3.2 min on 16 vCPUs (Intel Xeon).", "r²SCAN single point with independent-particle optics (12 atoms, 400 k-points, 1 k-point for the optics, 36 empty bands, spin-polarised): 3.8 min on 16 vCPUs (Intel Xeon).", "Together these used 2.9 vCPU-hours."]}}